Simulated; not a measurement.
{"formula": "CrMnAl2", "space_group": "P4mm", "property": "optical response and colour of a metal", "method": {"name": "r²SCAN", "program": "dft", "known_error": "In our tests on 21 metals, its reflectance near 633 nm missed the measured one by 4 percentage points in the median, but by 19 to 28 in copper, TiN and AuAl₂, and in an earlier test by 38 in VN."}, "notes": ["The spectrum is that of independent particles, without local fields or spin–orbit coupling. The free electrons' damping isn't calculated, but taken as 0.1 eV. The transitions between bands are smeared by 0.1 eV, and their lifetimes, which would smooth peaks and dips, are left out.", "A reflectance is a flat surface's at normal incidence, and the colour is that of its mirror reflection in daylight. They and ε are means over polarisations. The film is free-standing and has that mean ε, and the sunlight is AM1.5G. The sphere is far smaller than the wavelength, and a value for a range is a mean over photon energy. The dip is the lowest clear local minimum from 390 to 750 nm, and its place is only rough.", "These are the figures of the magnetic order that is given, and can change much with that order. The plasma energy and colour can be far off if the moments are false.", "The lowest plasmon is taken as the first energy at which ε₁ rises through zero with an ε₂ under 2, or under 5 if that zero is sharp. The strongest peak of energy loss can lie far higher. Over 8 eV ε₁ often grazes zero, so the plasmon can be many eV wide, and another zero could have counted. Its energy hasn't been tested against measurement.", "The remaining notes are on the crystal's structure and ground state.", "r²SCAN puts the magnetic metals Cr, Fe and Co too low in energy beside many of their compounds, so one that has been made can seem unstable, most of all where that element is among its competing phases.", "r²SCAN can give a metal moments that are too large, or that the real one lacks, and can choose the wrong order."], "structure": {"cell": {"a": 3.072, "c": 5.847}, "sites": [["Cr", "1a", 0, 0, 0], ["Mn", "1b", 0.5, 0.5, 0.2351], ["Al", "1a", 0, 0, 0.4792], ["Al", "1b", 0.5, 0.5, 0.7567]], "relaxed_in": "r²SCAN", "starting_structure": "a calculated one from the Alexandria database"}, "values": {"unscreened_plasma_energy_of_free_electrons_eV": 3.24, "least_unscreened_plasma_energy_over_polarisations_eV": 1.83, "polarisation_of_plasmon_and_onset": "across c", "lowest_plasmon_eV": 18.07, "interband_onset_eV": null, "reflectance_percent": {"450 nm": 49, "550 nm": 51, "633 nm": 54, "650 nm": 55}, "permittivity_at_633_nm": {"ε1": 4.2, "ε2": 24}, "dip_in_reflectance": {"wavelength_nm": 440, "reflectance_percent": 49}, "interband_ε2": {"0.5 eV": 31, "0.75 eV": 24, "1 eV": 25, "1.25 eV": 24, "1.5 eV": 28, "2 eV": 22, "3 eV": 21, "5 eV": 9.9}, "colour_CIELAB": {"L*": 77, "a*": 1, "b*": 1, "C*": 2}, "sunlight_absorbed_by_an_opaque_piece_percent": 46, "daylight_through_a_10_nm_film_percent": 21, "width_of_hyperbolic_range_eV": 0.0, "absorption_of_a_small_sphere_in_water_um2_per_um3": {"400 to 700 nm": 10, "700 to 1350 nm": 3.4}, "mean_interband_ε2_from_800_to_2500_nm": 26}, "ground_state": {"method": "r²SCAN", "program": "dft", "energy_above_hull_meV_per_atom": 156, "magnetic_order": "ferrimagnetic"}, "notes_on_the_results": {"notes": ["The free electrons' plasma energy is 3.24 eV (3.7 across c and 1.8 along c). The plasmon is given for light polarised across c, where the crystal conducts best. That polarisation's ε₁ first rises through zero at 0.71 eV, but with an ε₂ of 28 that is too damped to count as a plasmon. The lowest zero that is sharp, or has little loss, is the plasmon at 18.07 eV.", "Up to 8 eV, the mean ε₂ of the transitions between bands has local peaks of 34 at 1.7 eV and 24 at 3.3 eV. For light polarised across c, the ε₂ of the transitions between bands is already over 1 at 0.3 eV, the lowest energy that is looked at, so no onset is given. A clear window, in which it stays under 1 just above the plasmon, is looked for only where the plasmon lies under 5 eV.", "At 633 nm, depending on the polarisation, it reflects 55% across c and 52% along c, a contrast of 4 points by the unrounded values.", "The absorption of a small sphere of it in water has no strong, clear peak between 0.5 and 5 eV, but rises to 52 μm² per μm³ by 5 eV. The sphere's plasmon needs ε₁ near −3.5 and a small ε₂.", "From 0.3 eV, the lowest energy that is looked at, to 0.71 eV, ε₁ is negative for one polarisation and positive for another, and that is the widest of several such stretches. But to count as hyperbolic it has to be larger in size than ε₂ in both, and no such range is 0.05 eV wide. Within that stretch it comes nearest at 0.36 eV, where ε is −60 + 61i across c and 27 + 28i along c."]}, "run_times": {"this_property": ["r²SCAN single point with independent-particle optics (4 atoms, 3,600 k-points, 1,800-point k-mesh for the optics, 48 bands, k·p interpolation between the k-points, spin-polarised): 1.8 min on 4 vCPUs (AMD EPYC)."]}}